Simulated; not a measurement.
{"material": "R-3m Bi₂Te₂S(0001) on Pnma GeSe(001)", "family": "junctions of semiconductors and insulators", "design": {"substrate": "GeSe", "film": "Bi2Te2S", "fit": 1}, "method": "One abrupt interface between two stoichiometric slabs in vacuum, at 0 K, with the film strained to the substrate. Indices are on the axes of each space group's standard setting. Each crystal was relaxed beforehand in r²SCAN+rVV10 in VASP. The learned potential PET-MAD ranked its faces and endings, and with D3 chose the arrangement, and but for magnetic metals and some other magnets set the film's thinning and inner displacements and each slab's far face, which DFT holds as they are. r²SCAN+rVV10 in our DFT code (PAW, 480 eV, dipole correction) relaxed up to 6 Å on each side of the interface, and the same atoms of each slab alone, for up to three pairs of endings. The values are those of the pair with the highest work of separation less the cost of its two cuts, which is the potential's. Band edges are those of the unstrained bulk crystals in HSE06, plus any spin–orbit shift, lined up by the atoms' potentials in each slab's middle, and followed to the interface along any field there. The spin–orbit shifts of Bi₂Te₂S are HSE06's own, on that build. They're how far the whole zone's edges move, against the mean potential, when the coupling is turned on. The spin–orbit shifts of GeSe are from r²SCAN in VASP.", "check_against_measurements": {"summary": "The valence offsets were compared with published measurements on 103 pairs, whatever face was measured, and the conduction offsets on 40, many of them derived from measured gaps. They were 0.91 and 0.93 eV off (root mean square). Half of the valence offsets were within 0.38 eV, but 19 missed by over 1 eV, and the worst by 3.9 eV. Sorted afterwards, those with a face that is said to be made neutral by a partly filled plane, or with a warning of a field, did no better than predicting no change, and those with a gap of over 6 eV were about 1.2 eV off. The work and the dipole are unchecked. About a fifth of the library was added after this comparison: most of its magnets, ordered alloys and semimetals, every crystal of over 24 atoms, and those with Pr, Nd or a noble gas.", "properties": {"valence offset": {"bar": "missed, with a mean error in a change of 0.92 eV, against a bar of 0.35 and 1.76 for predicting no change", "least_change_taken_as_resolved": "0.95 eV"}, "conduction offset": {"bar": "missed, with a mean error in a change of 0.70 eV, against a bar of 0.35 and 1.42 for predicting no change", "least_change_taken_as_resolved": "0.95 eV"}}}, "known_limit": "Our DFT code often warns that a k-mesh, which is shifted off Γ, lacks the crystal's symmetry. For 107 bulk crystals with that warning, the HSE06 gaps were within 0.1 eV of VASP's. Its effect on the slabs is untested.", "warnings": ["Nothing tests how far the two crystals would react in time, or whether this interface could be grown. Other faces, endings or oxygen contents can give very different values."], "caution": "Some of these results are doubtful; see the notes after them.", "substrate": {"formula": "GeSe", "space_group": "Pnma", "lattice_lengths_A": [10.904, 3.785, 4.571], "face": "(001)", "cells_in_the_ending": 1, "outer_planes_before_relaxing": "Ge, Se₂ at 1.8 Å, Ge at 2.3 Å", "on_the_relaxed_bare_face": "each element's outermost atom lies at a depth of 0.0 Å for Ge and 1.3 Å for Se", "hse06_gap_eV": 1.33, "r2scan_rvv10_gap_without_spin_orbit_coupling_eV": 1.04, "spin_orbit_coupling_included": true, "bare_ionisation_energy_eV": 4.86, "bare_electron_affinity_eV": 3.53}, "film": {"formula": "Bi2Te2S", "space_group": "R-3m", "lattice_lengths_A": [4.259, 4.259, 30.581], "face": "(0001)", "cells_in_the_ending": 1, "outer_planes_before_relaxing": "Te, Bi at 1.8 Å", "on_the_relaxed_bare_face": "each element's outermost atom lies at a depth of 0.0 Å for Te, 1.7 Å for Bi and 3.4 Å for S", "note": "The lattice lengths are the unstrained crystal's, and the bare levels the strained film's.", "hse06_gap_eV": 0.14, "r2scan_rvv10_gap_without_spin_orbit_coupling_eV": 0.61, "spin_orbit_coupling_included": true, "bare_ionisation_energy_eV": 5.4, "bare_electron_affinity_eV": 5.26}, "fit": "5 cells of Bi₂Te₂S(0001) on 2 of GeSe(001), with [10-10] along [010], in 82.6 Å² and 155 atoms; the film is strained by +2.6% and +2.4% in the plane and −3.4% along its normal", "values": {"valence_offset_eV": null, "conduction_offset_eV": null, "work_of_separation_J_per_m2": 0.24, "shortest_distance_across_A": 3.24, "interface_dipole_eV": null, "alignment": null}, "standard_errors": {}, "definitions": {"valence_offset_eV": "The film's valence edge less the substrate's.", "conduction_offset_eV": "The film's conduction edge less the substrate's.", "work_of_separation_J_per_m2": "The energy to part the interface into two relaxed slabs, with the film still strained.", "shortest_distance_across_A": "The shortest distance between an atom of the substrate and one of the film.", "interface_dipole_eV": "How far joining raises the film's levels against the substrate's, from where a common vacuum level puts them."}, "search": ["the learned potential PET-MAD, with D3's dispersion, relaxed 32 placings, and has a work of separation of 0.25 J/m² for this one", "GeSe ends, before relaxing and in one cell of its face, in Ge, Se₂ at 1.8 Å, Ge at 2.3 Å", "Bi₂Te₂S ends, before relaxing and in one cell of its face, in Te, Bi at 1.8 Å"], "other_endings": [], "bonding": "shortest distance across 3.24 Å (Te–Ge, the film's atom first); contacts within 1.17 times their covalent radii and 0.7 Å of both atoms' shortest: none", "structure": {"cell_A": [[-7.571, 0.0, 0.0], [-3.785, -10.904, 0.0], [0.0, 0.0, 67.2]], "symbols": "Ge Se Se Ge Ge Se Se Ge Ge Se Se Ge Ge Se Se Ge Ge Se Se Ge Ge Se Se Ge Ge Se Se Ge Ge Se Se Ge Ge Se Se Ge Ge Se Se Ge Ge Se Se Ge Ge Se Se Ge Ge Se Se Ge Ge Se Se Ge Ge Se Se Ge Ge Se Se Ge Ge Se Se Ge Ge Se Se Ge Ge Se Se Ge Ge Se Se Ge Te Bi S Bi Te Te Bi S Bi Te Te Bi S Bi Te Te Bi S Bi Te Te Bi S Bi Te Te Bi S Bi Te Te Bi S Bi Te Te Bi S Bi Te Te Bi S Bi Te Te Bi S Bi Te Te Bi S Bi Te Te Bi S Bi Te Te Bi S Bi Te Te Bi S Bi Te Te Bi S Bi Te", "substrate_atoms": 80, "positions_from_the_learned_potential_A": [[-4.73, -10.39, 7.58], [-6.62, -9.37, 8.94], [-4.73, -1.71, 8.86], [-6.63, -6.8, 9.41], [-6.63, -1.33, 10.54], [-4.73, -7.1, 11.08], [-6.62, -3.82, 11.16], [-4.73, -9.61, 11.73], [-4.73, -4.09, 12.85], [-6.62, -9.29, 13.41], [-4.73, -1.61, 13.52], [-6.62, -6.8, 14.0], [-6.62, -1.34, 15.22], [-4.73, -7.06, 15.7], [-6.62, -3.84, 15.8], [-4.73, -9.56, 16.28], [-4.73, -4.11, 17.51], [-6.62, -9.29, 17.99], [-4.73, -1.61, 18.09], [-6.62, -6.8, 18.57], [-6.62, -1.34, 19.79], [-4.73, -7.06, 20.27], [-6.62, -3.84, 20.37], [-4.73, -9.56, 20.85], [-4.73, -4.11, 22.08], [-6.62, -9.29, 22.56], [-4.73, -1.61, 22.66], [-6.62, -6.8, 23.14], [-6.62, -1.34, 24.36], [-4.73, -7.06, 24.84], [-6.62, -3.84, 24.92], [-4.72, -9.55, 25.51], [-4.72, -4.14, 26.6], [-6.62, -9.31, 27.21], [-4.73, -1.62, 27.25], [-6.63, -6.82, 27.82], [-6.63, -1.39, 28.93], [-4.72, -7.17, 29.51], [-6.64, -3.93, 29.18], [-4.78, -4.87, 30.68], [-8.52, -10.39, 7.58], [-10.41, -9.37, 8.94], [-0.95, -1.71, 8.86], [-2.84, -6.8, 9.41], [-2.84, -1.33, 10.54], [-8.52, -7.1, 11.08], [-2.84, -3.82, 11.16], [-8.52, -9.61, 11.73], [-8.52, -4.09, 12.85], [-10.41, -9.29, 13.41], [-0.95, -1.61, 13.52], [-2.84, -6.8, 14.0], [-2.84, -1.34, 15.22], [-8.52, -7.06, 15.7], [-2.84, -3.84, 15.8], [-8.52, -9.56, 16.28], [-8.52, -4.11, 17.51], [-10.41, -9.29, 17.99], [-0.95, -1.61, 18.09], [-2.84, -6.8, 18.57], [-2.84, -1.34, 19.79], [-8.52, -7.06, 20.27], [-2.84, -3.84, 20.37], [-8.52, -9.56, 20.85], [-8.52, -4.11, 22.08], [-10.41, -9.29, 22.56], [-0.95, -1.61, 22.66], [-2.84, -6.8, 23.14], [-2.84, -1.34, 24.36], [-8.52, -7.06, 24.84], [-2.84, -3.83, 24.89], [-8.52, -9.55, 25.52], [-8.53, -4.14, 26.61], [-10.41, -9.28, 27.22], [-0.96, -1.62, 27.25], [-2.84, -6.77, 27.81], [-2.84, -1.32, 28.94], [-8.54, -7.18, 29.5], [-2.83, -3.88, 29.41], [-8.46, -4.9, 30.69], [-7.92, -9.84, 59.62], [-5.4, -9.84, 57.9], [-6.66, -7.66, 56.2], [-7.92, -9.84, 54.53], [-5.4, -9.84, 52.81], [-6.67, -7.67, 49.77], [-4.14, -7.67, 48.05], [-5.4, -9.84, 46.36], [-6.66, -7.66, 44.68], [-4.14, -7.66, 42.96], [-5.4, -9.85, 39.92], [-6.67, -7.67, 38.2], [-4.16, -7.69, 36.51], [-5.36, -9.84, 34.77], [-6.66, -7.62, 33.08], [-7.92, -1.12, 59.62], [-5.4, -1.12, 57.9], [-10.44, -9.84, 56.2], [-7.92, -1.12, 54.53], [-5.4, -1.12, 52.81], [-10.45, -9.85, 49.77], [-7.93, -9.85, 48.05], [-5.4, -1.12, 46.36], [-10.45, -9.84, 44.68], [-7.92, -9.84, 42.96], [-5.4, -1.13, 39.92], [-10.45, -9.85, 38.2], [-7.89, -9.84, 36.52], [-5.38, -1.09, 34.81], [-10.42, -9.85, 33.04], [-7.92, -5.48, 59.62], [-5.4, -5.48, 57.9], [-6.66, -3.3, 56.2], [-7.92, -5.48, 54.53], [-5.4, -5.48, 52.81], [-6.67, -3.31, 49.77], [-4.14, -3.3, 48.05], [-5.4, -5.48, 46.36], [-6.66, -3.3, 44.68], [-4.14, -3.3, 42.96], [-5.4, -5.49, 39.92], [-6.67, -3.3, 38.2], [-4.15, -3.29, 36.53], [-5.44, -5.5, 34.89], [-6.67, -3.27, 33.16], [-4.13, -3.3, 59.62], [-1.62, -3.3, 57.9], [-2.87, -1.12, 56.2], [-4.14, -3.3, 54.53], [-1.62, -3.3, 52.81], [-2.88, -1.13, 49.77], [-7.93, -1.12, 48.05], [-1.62, -3.3, 46.36], [-2.88, -1.12, 44.68], [-7.92, -1.12, 42.96], [-1.62, -3.31, 39.92], [-2.88, -1.12, 38.2], [-7.94, -1.1, 36.5], [-1.62, -3.26, 34.86], [-2.88, -1.15, 33.07], [-4.13, -7.66, 59.62], [-9.19, -7.66, 57.9], [-2.87, -5.48, 56.2], [-4.14, -7.66, 54.53], [-9.19, -7.66, 52.81], [-2.88, -5.49, 49.77], [-7.93, -5.49, 48.05], [-9.19, -7.66, 46.36], [-2.88, -5.48, 44.68], [-7.92, -5.48, 42.96], [-9.19, -7.67, 39.92], [-2.88, -5.49, 38.2], [-7.94, -5.49, 36.54], [-9.14, -7.72, 34.83], [-2.89, -5.52, 33.22]], "relaxed_positions_A": [[-4.73, -10.39, 7.58], [-6.62, -9.37, 8.94], [-4.73, -1.71, 8.86], [-6.63, -6.8, 9.41], [-6.63, -1.33, 10.54], [-4.73, -7.1, 11.08], [-6.62, -3.82, 11.16], [-4.73, -9.61, 11.73], [-4.73, -4.09, 12.85], [-6.62, -9.29, 13.41], [-4.73, -1.61, 13.52], [-6.62, -6.8, 14.0], [-6.62, -1.34, 15.22], [-4.73, -7.06, 15.7], [-6.62, -3.84, 15.8], [-4.73, -9.56, 16.28], [-4.73, -4.11, 17.51], [-6.62, -9.29, 17.99], [-4.73, -1.61, 18.09], [-6.62, -6.8, 18.57], [-6.62, -1.34, 19.79], [-4.73, -7.06, 20.27], [-6.62, -3.84, 20.37], [-4.73, -9.56, 20.85], [-4.73, -4.11, 22.08], [-6.62, -9.29, 22.56], [-4.73, -1.61, 22.66], [-6.62, -6.8, 23.14], [-6.62, -1.34, 24.36], [-4.73, -7.06, 24.84], [-6.63, -3.84, 24.95], [-4.73, -9.54, 25.51], [-4.72, -4.16, 26.62], [-6.62, -9.3, 27.22], [-4.73, -1.61, 27.25], [-6.62, -6.82, 27.81], [-6.63, -1.4, 28.94], [-4.71, -7.18, 29.52], [-6.64, -3.96, 29.14], [-4.8, -4.88, 30.65], [-8.52, -10.39, 7.58], [-10.41, -9.37, 8.94], [-0.95, -1.71, 8.86], [-2.84, -6.8, 9.41], [-2.84, -1.33, 10.54], [-8.52, -7.1, 11.08], [-2.84, -3.82, 11.16], [-8.52, -9.61, 11.73], [-8.52, -4.09, 12.85], [-10.41, -9.29, 13.41], [-0.95, -1.61, 13.52], [-2.84, -6.8, 14.0], [-2.84, -1.34, 15.22], [-8.52, -7.06, 15.7], [-2.84, -3.84, 15.8], [-8.52, -9.56, 16.28], [-8.52, -4.11, 17.51], [-10.41, -9.29, 17.99], [-0.95, -1.61, 18.09], [-2.84, -6.8, 18.57], [-2.84, -1.34, 19.79], [-8.52, -7.06, 20.27], [-2.84, -3.84, 20.37], [-8.52, -9.56, 20.85], [-8.52, -4.11, 22.08], [-10.41, -9.29, 22.56], [-0.95, -1.61, 22.66], [-2.84, -6.8, 23.14], [-2.84, -1.34, 24.36], [-8.52, -7.06, 24.84], [-2.84, -3.83, 24.91], [-8.52, -9.54, 25.51], [-8.53, -4.16, 26.62], [-10.41, -9.27, 27.22], [-0.95, -1.6, 27.23], [-2.84, -6.78, 27.8], [-2.83, -1.32, 28.93], [-8.54, -7.19, 29.51], [-2.82, -3.92, 29.38], [-8.45, -4.92, 30.67], [-7.93, -9.83, 59.63], [-5.41, -9.83, 57.91], [-6.66, -7.65, 56.21], [-7.93, -9.83, 54.54], [-5.41, -9.83, 52.82], [-6.67, -7.66, 49.78], [-4.15, -7.66, 48.06], [-5.41, -9.83, 46.37], [-6.67, -7.65, 44.69], [-4.15, -7.65, 42.97], [-5.41, -9.84, 39.93], [-6.67, -7.66, 38.21], [-4.16, -7.69, 36.51], [-5.37, -9.83, 34.79], [-6.66, -7.63, 33.08], [-7.93, -1.11, 59.63], [-5.41, -1.11, 57.91], [-10.45, -9.83, 56.21], [-7.93, -1.11, 54.54], [-5.41, -1.11, 52.82], [-10.46, -9.84, 49.78], [-7.94, -9.84, 48.06], [-5.41, -1.11, 46.37], [-10.45, -9.83, 44.69], [-7.93, -9.83, 42.97], [-5.41, -1.11, 39.93], [-10.46, -9.84, 38.21], [-7.88, -9.83, 36.52], [-5.38, -1.09, 34.82], [-10.41, -9.84, 33.06], [-7.93, -5.47, 59.63], [-5.41, -5.47, 57.91], [-6.66, -3.29, 56.21], [-7.93, -5.47, 54.54], [-5.41, -5.47, 52.82], [-6.67, -3.3, 49.78], [-4.15, -3.29, 48.06], [-5.41, -5.47, 46.37], [-6.67, -3.29, 44.69], [-4.15, -3.29, 42.97], [-5.41, -5.48, 39.93], [-6.67, -3.29, 38.21], [-4.15, -3.29, 36.53], [-5.43, -5.5, 34.88], [-6.66, -3.27, 33.16], [-4.14, -3.29, 59.63], [-1.62, -3.29, 57.91], [-2.88, -1.11, 56.21], [-4.14, -3.29, 54.54], [-1.62, -3.29, 52.82], [-2.89, -1.11, 49.78], [-7.94, -1.11, 48.06], [-1.62, -3.29, 46.37], [-2.88, -1.11, 44.69], [-7.93, -1.11, 42.97], [-1.62, -3.3, 39.93], [-2.89, -1.11, 38.21], [-7.94, -1.09, 36.5], [-1.62, -3.26, 34.86], [-2.88, -1.14, 33.07], [-4.14, -7.65, 59.63], [-9.19, -7.65, 57.91], [-2.88, -5.47, 56.21], [-4.14, -7.65, 54.54], [-9.19, -7.65, 52.82], [-2.89, -5.48, 49.78], [-7.94, -5.47, 48.06], [-9.19, -7.65, 46.37], [-2.88, -5.47, 44.69], [-7.93, -5.47, 42.97], [-9.2, -7.66, 39.93], [-2.89, -5.47, 38.21], [-7.95, -5.48, 36.54], [-9.14, -7.7, 34.84], [-2.89, -5.52, 33.2]], "largest_force_eV_per_A": 0.051}, "notes_on_the_results": {"warnings": ["Spin–orbit coupling may close or invert Bi₂Te₂S's gap, so its edges may be out by a few tenths of an eV.", "The calculated cell of GeSe differs in shape from its measured one by over 5%, so the fit and the strains may not be the real crystal's.", "The comparison with measurements had no search of the whole zone, and took every spin–orbit shift from r²SCAN, so it doesn't test how the edges of Bi₂Te₂S are found here."], "why_null": "Values of valence_offset_eV, conduction_offset_eV, interface_dipole_eV and alignment that aren't known to be sound are left out."}, "run_times": ["structure search with the learned potential PET-MAD and D3 (155 atoms): 167 s on 16 vCPUs (AMD EPYC).", "r²SCAN+rVV10 potentials and edges of a bulk crystal in our DFT code, 2 runs (5 to 8 atoms): 7 to 14 s each on 16 vCPUs (AMD EPYC).", "HSE06 band edges of a bulk crystal in our DFT code, 2 runs (5 to 8 atoms): 10 to 16 s each on 16 vCPUs (AMD EPYC).", "r²SCAN+rVV10 relaxation of a slab in our DFT code, 3 runs (75 to 155 atoms): 51 to 434 s each on 16 vCPUs (AMD EPYC, Intel Xeon).", "r²SCAN+rVV10 single point of a slab in our DFT code, 3 runs (75 to 155 atoms): 56 to 323 s each on 16 vCPUs (AMD EPYC).", "HSE06 band edges of GeSe, at listed points and over the zone, in our DFT code (8 atoms): 22 s on 16 vCPUs (Intel Xeon).", "HSE06 band edges of Bi₂Te₂S, at listed points and over the zone, in our DFT code (5 atoms): 21 s on 16 vCPUs (Intel Xeon).", "HSE06 band edges of Bi₂Te₂S over the zone, without and with spin–orbit coupling, each started from r²SCAN, in our DFT code (5 atoms): 418 s on 16 vCPUs (Intel Xeon)."]}